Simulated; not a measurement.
{"formula": "Co10GaB3", "space_group": "Fm-3m", "property": "magnetocrystalline anisotropy and orbital moments", "method": {"name": "r²SCAN with spin–orbit coupling, by second variation with a local stand-in for r²SCAN's exchange–correlation kernel in the spins' response", "program": "dft", "known_error": "We haven't tested its orbital moments against measurements."}, "notes": ["Orbital moments are means over a site's atoms, within atomic spheres, in second variation, and positive where parallel to the atom's spin.", "The finest k-mesh has 125 points, with 155 empty bands and a smearing of 0.1 eV.", "An element's sites are numbered as they come in the structure.", "The remaining notes are on the crystal's structure and ground state.", "r²SCAN puts the magnetic metals Cr, Fe and Co too low in energy beside many of their compounds, so one that has been made can seem unstable, most of all where that element is among its competing phases.", "r²SCAN can give a metal moments that are too large, or that the real one lacks, and can choose the wrong order."], "structure": {"cell": {"a": 10.356}, "sites": [["Co", "32f", 0.3816, 0.3816, 0.3816], ["Co", "48h", 0, 0.1676, 0.1676], ["Ga", "8c", 0.25, 0.25, 0.25], ["B", "24e", 0.2812, 0, 0]], "relaxed_in": "r²SCAN", "starting_structure": "a calculated one from the Alexandria database"}, "values": {"anisotropy_constant_MJ_per_m3": null, "spin_magnetisation_T": 1.04, "orbital_moments_μB": {"spins along a": {"Co1": 0.031, "Co2": 0.072}}}, "ground_state": {"method": "r²SCAN", "program": "dft", "energy_above_hull_meV_per_atom": 64, "magnetic_order": "ferromagnetic"}, "notes_on_the_results": {"notes": ["Spin–orbit coupling is added to the collinear state by second variation. In r²SCAN the spin moments within atomic spheres are Co1 0.78, Co2 1.72, Ga −0.04, B −0.10 μB.", "The crystal and its order are cubic, so to second order in the coupling no direction is favoured. The fourth-order constant that is left isn't calculated. In a metal it is usually some hundredths of a MJ/m³, but can be much more where an atom has a large orbital moment."]}, "run_times": {"this_property": ["r²SCAN single point with force-theorem magnetic anisotropy (28 atoms, 5×5×5 k-mesh, spin-polarised): 62 s on 16 vCPUs (AMD EPYC)."]}}